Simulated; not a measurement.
{"film": "amorphous InGaZnO₄", "defect": "one added H", "method": "Plane-wave PAW DFT in VASP 6.6.1, with the potentials In_d, Ga_d_GW, Zn, O and H, at 450 eV, in a periodic amorphous cell of about 72 metal atoms, made self-consistent at the one k-point (¼, ¼, ¼). Each run begins with a rough one in PBEsol, which in a charged cell gives a BRMIX warning, as it starts from neutral atoms. Every run is a single point at a structure that r²SCAN relaxed in our DFT code, in a cell that a learned potential had quenched. A defect's structure is a minimum from a search about one site. It needn't be the lowest there, nor its charge the stable one. The cell has one defect for about 100 O, and a uniform background cancels any charge. Its O are matched to the perfect film's by the least movement, which also names any vacant site, and a distance from the defect is from the nearest of that site and its H. r²SCAN and LAK are meta-GGAs, and HSE06 is a screened hybrid. A shift is a core electron's binding energy, as XPS sees it, less its element's mean in the perfect cell. An initial-state shift has no hole, and is that of the depth of r²SCAN's 1s level, for the metals too. A shift with the hole comes from the cost in total energy of taking an electron from one atom's O 1s, In 3d, Ga 2p or Zn 2p shell and out of the cell, while the valence electrons relax, without spin, and the atoms and the other core electrons are held. That cost less the 1s level's depth is set against its mean over eight O, or two atoms of that metal, drawn at random from the perfect cell, and the difference is added to the initial-state shift. A defect's cell is aligned with the perfect one on the levels of the half of the atoms that lie furthest from the defect. The atoms described are any hydroxyl's O, the nearest metal to any H on metal and, where electrons are trapped, the nearby metal or pair of metals whose spheres gain most s electrons in r²SCAN. Beside an H, those must also match the metals that hold the electrons in our DFT code. If that leaves no O or no metal, the most changed one is added, which is that within 4 Å whose 1s level the defect moves most, up or down. In, Ga and Zn count as bonded to O within 2.65, 2.35 and 2.5 Å, and to H within 2.45, 2.2 and 2.25, and H to O within 1.3.", "film's_making": "The film is modelled by 8 cubic, periodic and stoichiometric cells of 168 atoms, with no surface and no hydrogen of their own. A learned potential cooled each from a melt, at 10 K/ps from 1,900 to 700 K, at no pressure. r²SCAN relaxed the cells to zero pressure, though a cube keeps a shear stress of about 1 GPa, and aged them: it put a vacancy (neutral, and +2) or a proton at each O, or a hydride beside each metal atom, relaxed, undid that and relaxed again, and kept any form that was over 0.04 eV lower with no O–O or metal–metal bond. A wider search can still find lower ones. A sputtered or ALD film isn't made so, and its structure may differ.", "known_errors": "An initial-state shift can have the wrong sign beside a defect: in our first 450 or so defects, r²SCAN's hole added 0.4 to 1.0 eV at a hydroxyl, and took 0.3 to 1.0 eV from a metal with trapped electrons, 0.2 ± 0.1 from a hydride's metal and 0.1 ± 0.2 from an O beside a vacancy. Beside a charged defect that was alone, with no free carriers, the shifts would be roughly 0.2 eV higher for each positive charge and lower for each negative one, which can be 100% of them, and that isn't added. The few drawn atoms leave the zero of the shifts with a hole unsure by about 0.04 eV, or 8% of a shift of 0.5 eV. In five defects' cells, a cutoff of 600 eV or four k-points moved r²SCAN's shifts by at most 0.01 eV, or 2% of their mean size. Between gases, such shifts were within about 5% of those of PySCF with all electrons, though each metal had only two or three gases. No larger cell was tried, and no second code has repeated a film.", "lab_check": "Against hydroxyls' measured O 1s shifts in eight crystalline hydroxides and oxyhydroxides, r²SCAN's were 14% (0.16 eV) off on average, mostly too small, which passes our bar of 25%. LAK's and HSE06's were 12% off. In amorphous InGaZnO₄, ZnGa₂O₄ and ZnAl₂O₄, seven separations of O 1s from a metal's line, less the same in that metal's own oxide, were 92% (0.23 eV) off in r²SCAN, which misses that bar, though the sources themselves scatter by 0.1 to 0.3 eV. The shifts of metal–metal bonds in GaSe and InSe had the right sign and were 33% too small, but are too few for a test. No shift at a vacancy or a hydride was checked.", "series": "XPS shifts: added H atoms in amorphous InGaZnO₄", "cell": {"name": "cell 5, site 102", "atoms_with_no_defect": "In24 Ga24 Zn24 O96", "side_Å": 12.84, "film's_density_g/cm³": 5.84}, "charge": "−1", "hydrogen_is": "a hydroxyl", "atoms_within_4_Å_of_the_defect_or_described_below,_by_their_numbers_in_this_cell,_xyz_in_Å": "H 168: 0.00 0.00 0.00; O 93: -0.84 -0.40 -0.39; O 76: 1.34 0.72 0.33; Ga 42: -2.18 -0.14 0.90; Ga 44: -0.36 -2.32 -0.95; O 137: 1.49 -2.09 -0.34; Ga 28: 1.48 2.02 -0.97; In 2: -0.39 0.45 -2.78; Ga 29: 2.56 -0.75 -1.09; O 85: -1.32 -0.66 2.48; Ga 32: 1.91 0.79 2.08; O 109: -0.09 2.27 -1.89; O 162: 2.07 0.68 -2.18; O 102: -0.01 -1.60 -2.79; Zn 66: 0.16 -2.11 2.45; O 119: -0.79 -3.08 0.90; O 77: 1.86 -0.98 2.61; In 23: -0.59 2.92 1.73; O 112: -3.30 1.28 0.68; O 92: 0.79 1.74 3.17; O 129: -2.41 0.13 -2.92; O 100: -2.07 -2.84 -1.53; O 103: -3.46 -1.49 1.03; Zn 60: 2.94 -2.21 1.38", "about_this_form": ["In r²SCAN this form's highest filled level lies over the conduction edge or within 0.3 eV of it, so in a larger cell the band may take its electrons.", "Its H is bonded as at charge +1, and metals nearby trap the two further electrons. Except in Ga-rich films with no In, such forms nearly always lie over their site's form at +1 in HSE06, even with the Fermi level at the conduction edge."], "atoms": [{"line": "O 1s of atom 93", "is": "a hydroxyl's O", "neighbours_(and_how_many_O_each_metal_has)": "Ga at 1.88 Å (4 O), Ga at 2.06 Å (6 O), In at 2.57 Å (6 O); H at 1.015 Å", "from_the_defect_Å": 1.01, "in_the_perfect_film": "Ga at 1.81 Å (4 O), Ga at 1.92 Å (6 O), In at 2.25 Å (5 O)", "moved_from_there_Å": 0.23, "initial-state_shift_in_r²SCAN_eV": 0.86, "of_which_the_change_from_the_perfect_film_eV": 1.42, "shift_with_the_hole_eV": {"r²SCAN": 1.34, "LAK": 1.44, "HSE06": 1.31}}, {"line": "In 3d of atom 23", "is": "a metal with a share of the trapped electrons", "neighbours": "O at 2.16, 2.23, 2.32 and 2.39 Å; nearest metal Ga at 3.30 Å", "from_the_defect_Å": 3.45, "in_the_perfect_film": "O at 2.11, 2.15, 2.16, 2.17, 2.27 and 2.56 Å; nearest metal Ga at 3.10 Å", "moved_from_there_Å": 0.18, "s_electrons_gained_in_r²SCAN": 0.25, "initial-state_shift_in_r²SCAN_eV": 0.21, "of_which_the_change_from_the_perfect_film_eV": -0.21, "shift_with_the_hole_eV": {"r²SCAN": -1.15, "LAK": -1.15, "HSE06": -1.4}}], "other_atoms_within_4_Å": {"columns": "the atom (and its neighbours), its distance from the defect in Å, its initial-state shift in r²SCAN, and the change in that from the perfect film, in eV", "rows": ["O 76 (Ga2, was InGa2) 1.56 0.17 -0.27", "Ga 42 (4 O) 2.37 0.27 0.46", "Ga 44 (6 O) 2.54 -0.23 0.24", "O 137 (InGa2Zn) 2.59 -0.12 -0.02", "Ga 28 (4 O) 2.68 0.12 0.09", "In 2 (6 O, was 5 O) 2.84 -0.17 0.23", "Ga 29 (4 O) 2.88 0.02 0.08", "O 85 (InGaZn2) 2.89 0.17 0.14", "Ga 32 (4 O) 2.93 0.10 -0.22", "O 109 (In2Ga) 2.96 0.19 0.07", "O 162 (InGa2Zn, was Ga2Zn) 3.08 0.41 -0.19", "O 102 (In2GaZn) 3.21 -0.14 0.19", "Zn 66 (5 O) 3.24 0.12 0.05", "O 119 (Ga2Zn2) 3.31 -0.33 -0.04", "O 77 (GaZn3) 3.35 0.30 -0.15", "O 112 (In2Ga) 3.60 -0.02 0.14", "O 92 (In3Ga) 3.70 0.26 0.06", "O 129 (In2Zn) 3.79 -0.48 0.16", "O 100 (InGaZn) 3.84 -0.57 0.03", "O 103 (InGaZn2) 3.91 0.20 0.08", "Zn 60 (6 O) 3.93 -0.11 0.09"]}, "initial-state_shifts_in_r²SCAN_of_the_cell's_95_O_other_than_a_hydroxyl's": {"mean_change_from_the_perfect_film_of_the_13_within_4_Å_eV": 0.02, "greatest_eV": {"here": 0.67, "at_the_same_sites_in_the_perfect_film": 0.68}, "number_over_+0.8_eV": {"here": 0, "at_the_same_sites_in_the_perfect_film": 0}}, "rough_addition_to_the_shifts_beside_the_defect_if_it_were_alone,_with_no_background_or_free_carriers,_as_a_point_charge_in_the_film's_calculated_static_permittivity_eV": -0.2, "mean_seconds_for_one_hole_on_16_vCPUs,_with_the_last_two_starting_from_r²SCAN's_orbitals": {"the start in PBEsol": 411, "r²SCAN": 592, "LAK": 791, "HSE06": 3158}, "run_times": ["r²SCAN ground state, with core levels and field gradients, in VASP, 2 runs (168 to 169 atoms): 502 to 1,102 s each on 16 vCPUs (AMD EPYC).", "single points with a core hole in r²SCAN, then LAK, then HSE06, in VASP, 2 runs (169 atoms): 3,936 to 5,971 s each on 16 vCPUs (AMD EPYC, Intel Xeon).", "LAK ground state, with core levels and field gradients, in VASP (169 atoms): 1,079 s on 16 vCPUs (Intel Xeon).", "HSE06 ground state, with core levels and field gradients, in VASP (169 atoms): 3,357 s on 16 vCPUs (AMD EPYC)."]}